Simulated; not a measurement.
{"formula": "Cu2HgSiTe4", "space_group": "I-42m", "property": "effective masses", "method": {"name": "r²SCAN+rVV10 without spin–orbit coupling or phonons, as the bare bands' conductivity masses, averaged over each edge's carriers at 300 K", "program": "The DFT code and BoltzTraP2 26.3.1"}, "notes": ["A carrier's mass is the harmonic mean over directions.", "The distance to the next band is the least at one k-point, among the states within 0.1 eV of the edge.", "Spin–orbit coupling on its heavy atoms can change the masses markedly.", "Coordinates of k are in the reciprocal axes of the conventional cell.", "The remaining notes are on the crystal's structure and ground state.", "The ground state's two gaps alone don't show whether spin–orbit coupling has inverted the bands.", "r²SCAN+rVV10 puts Cu's and Ag's filled d levels too high, so such a compound's gap is typically 0.6 to 1.1 eV too narrow, and can close.", "With spin–orbit coupling a gap in r²SCAN+rVV10 is usually too narrow, unless the bands are inverted, so it needn't be nearer the real one than the gap without."], "caution": "Some of these results are doubtful; see the notes after them.", "values": {"electron_mass_mₑ": 0.15, "electron_masses_by_direction_mₑ": {"in the ab plane": 0.13, "along c": 0.26}, "electron_density_of_states_mass_mₑ": 0.25, "effective_density_of_conduction_states_at_300_K_per_cm3": 3.2e+18, "conduction_bottom_at": "zone-boundary point k = (0.5, 0.5, 0)", "distance_to_the_next_conduction_band_eV": 1.2, "hole_mass_mₑ": 0.46, "hole_masses_by_direction_mₑ": {"in the ab plane": 0.47, "along c": 0.44}, "hole_density_of_states_mass_mₑ": 1.0, "effective_density_of_valence_states_at_300_K_per_cm3": 2.6e+19, "valence_top_at": "Γ", "distance_to_the_next_valence_band_eV": 0.0}, "structure": {"cell": {"a": 6.117, "c": 11.78}, "sites": [["Cu", "4d", 0, 0.5, 0.25], ["Hg", "2a", 0, 0, 0], ["Si", "2b", 0, 0, 0.5], ["Te", "8i", 0.2295, 0.2295, 0.3646]], "relaxed_in": "r²SCAN+rVV10", "starting_structure": "a calculated one from the Materials Project"}, "ground_state": {"method": "r²SCAN+rVV10", "program": "dft", "energy_above_hull_meV_per_atom": 0, "magnetic_order": "none"}, "notes_on_the_results": {"notes": ["The gap of these bands, 0.30 eV, is well under HSE06's with spin–orbit coupling, 0.62, so a light band's mass is probably too light."], "on_the_method": {"known_error": "These bands' gap is far from HSE06's, which our tests don't cover, and a light band's mass can then be off by a factor of two or more."}}, "run_times": {"this_property": ["r²SCAN+rVV10 single point with band energies (8 atoms, 5×5×5 k-mesh, bands at 30 k-points): 17 s on 4 vCPUs (AMD EPYC).", "r²SCAN+rVV10 single point with band energies, 5 runs (8 atoms, 5×5×5 k-mesh): from 23 s (bands at 134 k-points) to 44 s (bands at 320 k-points) on 16 vCPUs (AMD EPYC), summing to 2.5 min.", "BoltzTraP2, band interpolation and Boltzmann transport (8 atoms, 4 bands, 638 irreducible k-points): 13 s on 4 vCPUs (AMD EPYC).", "Together these used 42 vCPU-minutes."]}}